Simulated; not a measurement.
{"film": "amorphous In–Ga oxide (In:Ga = 2:1)", "defect": "two added H, from a split H₂", "method": "Plane-wave PAW DFT in VASP 6.6.1, with the potentials In_d, Ga_d_GW, Zn, O and H, at 450 eV, in a periodic amorphous cell of about 72 metal atoms, made self-consistent at the one k-point (¼, ¼, ¼). Each run begins with a rough one in PBEsol, which in a charged cell gives a BRMIX warning, as it starts from neutral atoms. Every run is a single point at a structure that r²SCAN relaxed in our DFT code, in a cell that a learned potential had quenched. A defect's structure is a minimum from a search about one site. It needn't be the lowest there, nor its charge the stable one. The cell has one defect for about 100 O, and a uniform background cancels any charge. Its O are matched to the perfect film's by the least movement, which also names any vacant site, and a distance from the defect is from the nearest of that site and its H. r²SCAN and LAK are meta-GGAs, and HSE06 is a screened hybrid. A shift is a core electron's binding energy, as XPS sees it, less its element's mean in the perfect cell. An initial-state shift has no hole, and is that of the depth of r²SCAN's 1s level, for the metals too. A shift with the hole comes from the cost in total energy of taking an electron from one atom's O 1s, In 3d, Ga 2p or Zn 2p shell and out of the cell, while the valence electrons relax, without spin, and the atoms and the other core electrons are held. That cost less the 1s level's depth is set against its mean over eight O, or two atoms of that metal, drawn at random from the perfect cell, and the difference is added to the initial-state shift. A defect's cell is aligned with the perfect one on the levels of the half of the atoms that lie furthest from the defect. The atoms described are any hydroxyl's O, the nearest metal to any H on metal and, where electrons are trapped, the nearby metal or pair of metals whose spheres gain most s electrons in r²SCAN. Beside an H, those must also match the metals that hold the electrons in our DFT code. If that leaves no O or no metal, the most changed one is added, which is that within 4 Å whose 1s level the defect moves most, up or down. In, Ga and Zn count as bonded to O within 2.65, 2.35 and 2.5 Å, and to H within 2.45, 2.2 and 2.25, and H to O within 1.3.", "film's_making": "The film is modelled by 8 cubic, periodic and stoichiometric cells of 180 atoms, with no surface and no hydrogen of their own. A learned potential cooled each from a melt, at 10 K/ps from 1,900 to 700 K, at no pressure. r²SCAN relaxed the cells to zero pressure, though a cube keeps a shear stress of about 1 GPa, and aged them: it put a vacancy (neutral, and +2) or a proton at each O, or a hydride beside each metal atom, relaxed, undid that and relaxed again, and kept any form that was over 0.04 eV lower with no O–O or metal–metal bond. A wider search can still find lower ones. A sputtered or ALD film isn't made so, and its structure may differ.", "known_errors": "An initial-state shift can have the wrong sign beside a defect: in our first 450 or so defects, r²SCAN's hole added 0.4 to 1.0 eV at a hydroxyl, and took 0.3 to 1.0 eV from a metal with trapped electrons, 0.2 ± 0.1 from a hydride's metal and 0.1 ± 0.2 from an O beside a vacancy. Beside a charged defect that was alone, with no free carriers, the shifts would be roughly 0.2 eV higher for each positive charge and lower for each negative one, which can be 100% of them, and that isn't added. The few drawn atoms leave the zero of the shifts with a hole unsure by about 0.04 eV, or 8% of a shift of 0.5 eV. In five defects' cells, a cutoff of 600 eV or four k-points moved r²SCAN's shifts by at most 0.01 eV, or 2% of their mean size. Between gases, such shifts were within about 5% of those of PySCF with all electrons, though each metal had only two or three gases. No larger cell was tried, and no second code has repeated a film.", "lab_check": "Against hydroxyls' measured O 1s shifts in eight crystalline hydroxides and oxyhydroxides, r²SCAN's were 14% (0.16 eV) off on average, mostly too small, which passes our bar of 25%. LAK's and HSE06's were 12% off. In amorphous InGaZnO₄, ZnGa₂O₄ and ZnAl₂O₄, seven separations of O 1s from a metal's line, less the same in that metal's own oxide, were 92% (0.23 eV) off in r²SCAN, which misses that bar, though the sources themselves scatter by 0.1 to 0.3 eV. The shifts of metal–metal bonds in GaSe and InSe had the right sign and were 33% too small, but are too few for a test. No shift at a vacancy or a hydride was checked.", "series": "XPS shifts: split H₂ molecules in amorphous In–Ga oxide (In:Ga = 2:1)", "cell": {"name": "cell 6, site 177", "atoms_with_no_defect": "In48 Ga24 O108", "side_Å": 13.28, "film's_density_g/cm³": 6.44}, "charge": "0", "hydrogen_is": "one H on metal and a hydroxyl", "atoms_within_4_Å_of_the_defect_or_described_below,_by_their_numbers_in_this_cell,_xyz_in_Å": "H 180: 0.00 0.00 0.00; H 181: -0.57 -0.67 1.14; O 136: 0.61 0.34 -0.70; In 39: -0.80 -2.48 0.95; O 177: -0.02 2.46 0.76; Ga 69: 1.70 1.94 0.09; O 124: 0.83 -2.47 2.41; In 22: 1.52 -0.61 2.89; In 44: 1.80 -1.07 -1.78; O 84: -2.40 -2.12 -0.32; In 20: -0.33 1.47 -2.41; O 176: 1.90 1.19 1.99; O 175: -2.16 0.44 -2.24; O 119: -0.13 0.60 4.03; O 149: 0.46 -2.67 -1.79; O 91: -1.90 -3.34 2.51; O 120: -3.07 0.94 2.69; In 42: -3.50 -0.40 -0.61; In 23: 0.15 2.32 2.83; O 85: 3.24 1.09 -0.94; O 87: 1.35 2.75 -1.82; O 90: 1.38 0.20 -3.35; O 153: 0.11 -4.35 0.42; In 26: -2.32 0.09 4.51; In 6: -0.13 -3.02 4.28; O 145: 3.48 -1.68 -0.87", "atoms": [{"line": "O 1s of atom 136", "is": "a hydroxyl's O", "neighbours_(and_how_many_O_each_metal_has)": "Ga at 2.09 Å (6 O), In at 2.14 Å (4 O), In at 2.26 Å (6 O); H at 0.990 Å", "from_the_defect_Å": 0.99, "in_the_perfect_film": "In at 2.08 Å (5 O), In at 2.16 Å (5 O), In at 2.20 Å (6 O)", "moved_from_there_Å": 1.66, "initial-state_shift_in_r²SCAN_eV": 1.23, "of_which_the_change_from_the_perfect_film_eV": 1.35, "shift_with_the_hole_eV": {"r²SCAN": 1.77, "LAK": 1.85, "HSE06": 1.81}}, {"line": "In 3d of atom 39", "is": "the nearest metal to an H on metal", "neighbours": "O at 2.08, 2.09, 2.14 and 2.19 Å; H at 1.83 Å; nearest metal In at 3.29 Å", "from_the_defect_Å": 1.83, "in_the_perfect_film": "O at 2.07, 2.15, 2.16, 2.16 and 2.20 Å; nearest metal In at 3.24 Å", "moved_from_there_Å": 0.28, "initial-state_shift_in_r²SCAN_eV": 0.05, "of_which_the_change_from_the_perfect_film_eV": 0.01, "shift_with_the_hole_eV": {"r²SCAN": -0.1, "LAK": -0.14, "HSE06": -0.1}}], "other_atoms_within_4_Å": {"columns": "the atom (and its neighbours), its distance from the defect in Å, its initial-state shift in r²SCAN, and the change in that from the perfect film, in eV", "rows": ["O 177 (In2Ga) 2.58 -0.10 -0.45", "Ga 69 (6 O, was 5 O) 2.58 0.35 -0.17", "O 124 (In4) 2.61 0.25 0.29", "In 22 (5 O, was 6 O) 2.72 0.64 0.13", "In 44 (4 O, was 5 O) 2.75 0.68 0.64", "O 84 (In3) 2.76 0.06 -0.12", "In 20 (6 O, was 5 O) 2.84 0.03 0.00", "O 176 (In2Ga, was In2Ga2) 3.00 0.22 0.00", "O 175 (In3Ga) 3.14 -0.14 -0.09", "O 119 (In3Ga) 3.18 0.58 -0.01", "O 149 (In2Ga) 3.24 0.65 0.28", "O 91 (In4) 3.27 -0.35 0.14", "O 120 (In2Ga) 3.35 -0.06 0.01", "In 42 (5 O) 3.43 0.07 0.03", "In 23 (5 O) 3.51 -0.04 -0.01", "O 85 (In2Ga2) 3.54 0.25 -0.03", "O 87 (In3Ga) 3.56 0.12 -0.06", "O 90 (In3Ga, was In3) 3.63 0.46 0.33", "O 153 (In3) 3.81 0.07 0.05", "In 26 (6 O) 3.87 0.23 0.03", "In 6 (6 O) 3.94 0.08 0.18", "O 145 (In2Ga) 3.96 0.32 0.30"]}, "initial-state_shifts_in_r²SCAN_of_the_cell's_107_O_other_than_a_hydroxyl's": {"mean_change_from_the_perfect_film_of_the_14_within_4_Å_eV": 0.05, "greatest_eV": {"here": 0.77, "at_the_same_sites_in_the_perfect_film": 0.8}, "number_over_+0.8_eV": {"here": 0, "at_the_same_sites_in_the_perfect_film": 0}}, "mean_seconds_for_one_hole_on_16_vCPUs,_with_the_last_two_starting_from_r²SCAN's_orbitals": {"the start in PBEsol": 281, "r²SCAN": 422, "LAK": 632, "HSE06": 2342}, "run_times": ["r²SCAN ground state, with core levels and field gradients, in VASP, 2 runs (180 to 182 atoms): 545 to 605 s each on 16 vCPUs (Intel Xeon).", "single points with a core hole in r²SCAN, then LAK, then HSE06, in VASP, 2 runs (182 atoms): 3,322 to 4,036 s each on 16 vCPUs (AMD EPYC).", "LAK ground state, with core levels and field gradients, in VASP (182 atoms): 886 s on 16 vCPUs (AMD EPYC).", "HSE06 ground state, with core levels and field gradients, in VASP (182 atoms): 4,128 s on 16 vCPUs (AMD EPYC)."]}